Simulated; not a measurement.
{"film": "amorphous Ga–Zn oxide (Ga:Zn = 1:1)", "defect": "one H in an oxygen vacancy", "method": "Plane-wave PAW DFT in VASP 6.6.1, with the potentials In_d, Ga_d_GW, Zn, O and H, at 450 eV, in a periodic amorphous cell of about 72 metal atoms, made self-consistent at the one k-point (¼, ¼, ¼). Each run begins with a rough one in PBEsol, which in a charged cell gives a BRMIX warning, as it starts from neutral atoms. Every run is a single point at a structure that r²SCAN relaxed in our DFT code, in a cell that a learned potential had quenched. A defect's structure is a minimum from a search about one site. It needn't be the lowest there, nor its charge the stable one. The cell has one defect for about 100 O, and a uniform background cancels any charge. Its O are matched to the perfect film's by the least movement, which also names any vacant site, and a distance from the defect is from the nearest of that site and its H. r²SCAN and LAK are meta-GGAs, and HSE06 is a screened hybrid. A shift is a core electron's binding energy, as XPS sees it, less its element's mean in the perfect cell. An initial-state shift has no hole, and is that of the depth of r²SCAN's 1s level, for the metals too. A shift with the hole comes from the cost in total energy of taking an electron from one atom's O 1s, In 3d, Ga 2p or Zn 2p shell and out of the cell, while the valence electrons relax, without spin, and the atoms and the other core electrons are held. That cost less the 1s level's depth is set against its mean over eight O, or two atoms of that metal, drawn at random from the perfect cell, and the difference is added to the initial-state shift. A defect's cell is aligned with the perfect one on the levels of the half of the atoms that lie furthest from the defect. The atoms described are any hydroxyl's O, the nearest metal to any H on metal and, where electrons are trapped, the nearby metal or pair of metals whose spheres gain most s electrons in r²SCAN. Beside an H, those must also match the metals that hold the electrons in our DFT code. If that leaves no O or no metal, the most changed one is added, which is that within 4 Å whose 1s level the defect moves most, up or down. In, Ga and Zn count as bonded to O within 2.65, 2.35 and 2.5 Å, and to H within 2.45, 2.2 and 2.25, and H to O within 1.3.", "film's_making": "The film is modelled by 8 cubic, periodic and stoichiometric cells of 162 atoms, with no surface and no hydrogen of their own. A learned potential cooled each from a melt, at 10 K/ps from 1,900 to 700 K, at no pressure. r²SCAN relaxed the cells to zero pressure, though a cube keeps a shear stress of about 1 GPa, and aged them: it put a vacancy (neutral, and +2) or a proton at each O, or a hydride beside each metal atom, relaxed, undid that and relaxed again, and kept any form that was over 0.04 eV lower with no O–O or metal–metal bond. A wider search can still find lower ones. A sputtered or ALD film isn't made so, and its structure may differ.", "known_errors": "An initial-state shift can have the wrong sign beside a defect: in our first 450 or so defects, r²SCAN's hole added 0.4 to 1.0 eV at a hydroxyl, and took 0.3 to 1.0 eV from a metal with trapped electrons, 0.2 ± 0.1 from a hydride's metal and 0.1 ± 0.2 from an O beside a vacancy. Beside a charged defect that was alone, with no free carriers, the shifts would be roughly 0.2 eV higher for each positive charge and lower for each negative one, which can be 100% of them, and that isn't added. The few drawn atoms leave the zero of the shifts with a hole unsure by about 0.04 eV, or 8% of a shift of 0.5 eV. In five defects' cells, a cutoff of 600 eV or four k-points moved r²SCAN's shifts by at most 0.01 eV, or 2% of their mean size. Between gases, such shifts were within about 5% of those of PySCF with all electrons, though each metal had only two or three gases. No larger cell was tried, and no second code has repeated a film.", "lab_check": "Against hydroxyls' measured O 1s shifts in eight crystalline hydroxides and oxyhydroxides, r²SCAN's were 14% (0.16 eV) off on average, mostly too small, which passes our bar of 25%. LAK's and HSE06's were 12% off. In amorphous InGaZnO₄, ZnGa₂O₄ and ZnAl₂O₄, seven separations of O 1s from a metal's line, less the same in that metal's own oxide, were 92% (0.23 eV) off in r²SCAN, which misses that bar, though the sources themselves scatter by 0.1 to 0.3 eV. The shifts of metal–metal bonds in GaSe and InSe had the right sign and were 33% too small, but are too few for a test. No shift at a vacancy or a hydride was checked.", "series": "XPS shifts: single H atoms in oxygen vacancies in amorphous Ga–Zn oxide (Ga:Zn = 1:1)", "cell": {"name": "cell 5, site 101", "atoms_with_no_defect": "Ga36 Zn36 O90", "side_Å": 12.7, "film's_density_g/cm³": 5.17}, "charge": "+1", "hydrogen_is": "H on metal", "metals_about_the_vacant_site_in_the_perfect_film": "Ga2Zn", "atoms_within_4_Å_of_the_defect_or_described_below,_by_their_numbers_in_this_cell,_xyz_in_Å": "the vacant site: -0.10 0.29 -0.38; H 161: 0.00 0.00 0.00; Ga 26: -0.02 1.23 1.12; Zn 70: -0.20 -1.70 -0.10; O 81: -1.45 -0.48 -2.51; Ga 35: -2.30 1.08 -1.96; O 114: -0.94 0.69 2.58; O 119: -2.88 0.79 -0.26; O 156: -1.11 2.72 0.81; O 135: 1.64 1.83 1.58; O 120: 1.40 -2.68 0.12; O 93: 1.08 1.48 -2.97; O 129: -1.61 -2.93 -0.49; Ga 23: -0.13 -1.09 -3.63; O 75: -0.54 -2.37 2.61; O 96: 1.08 3.63 -0.74; O 149: -1.75 2.78 -2.35; Ga 18: -2.92 2.21 0.91; Ga 3: -1.39 -0.92 3.30; O 131: 1.38 -1.83 -3.08; Zn 63: 0.58 3.31 -2.55; Zn 43: 2.67 2.90 0.12; Zn 71: 2.97 1.13 -2.66", "atoms": [{"line": "O 1s of atom 119", "is": "the most changed O within 4 Å", "neighbours_(and_how_many_O_each_metal_has)": "Ga at 1.82 Å (4 O), Ga at 1.84 Å (4 O), Zn at 2.01 Å (4 O)", "from_the_defect_Å": 2.84, "in_the_perfect_film": "Ga at 1.83 Å (4 O), Ga at 1.86 Å (4 O), Zn at 1.98 Å (4 O)", "moved_from_there_Å": 0.17, "initial-state_shift_in_r²SCAN_eV": 0.18, "of_which_the_change_from_the_perfect_film_eV": 0.44, "shift_with_the_hole_eV": {"r²SCAN": 0.29, "LAK": 0.3, "HSE06": 0.32}}, {"line": "Ga 2p of atom 26", "is": "the nearest metal to an H on metal", "neighbours": "O at 1.82, 1.82 and 1.87 Å; H at 1.66 Å; nearest metal Ga at 3.05 Å", "from_the_defect_Å": 1.66, "in_the_perfect_film": "O at 1.82, 1.82, 1.84 and 1.89 Å; nearest metal Ga at 3.03 Å", "moved_from_there_Å": 0.1, "initial-state_shift_in_r²SCAN_eV": 0.61, "of_which_the_change_from_the_perfect_film_eV": 0.56, "shift_with_the_hole_eV": {"r²SCAN": 0.4, "LAK": 0.4, "HSE06": 0.44}}], "other_atoms_within_4_Å": {"columns": "the atom (and its neighbours), its distance from the defect in Å, its initial-state shift in r²SCAN, and the change in that from the perfect film, in eV", "rows": ["Zn 70 (2 O and 1 H, was 3 O) 1.71 1.41 0.65", "O 81 (Ga3) 2.64 0.86 0.12", "Ga 35 (4 O) 2.82 0.72 0.30", "O 114 (Ga2Zn) 2.83 -0.06 0.08", "O 156 (Ga3) 2.89 0.50 0.14", "O 135 (Ga2Zn) 2.92 0.18 0.07", "O 120 (GaZn2) 3.02 -0.18 0.11", "O 93 (Zn3) 3.08 -0.48 0.03", "O 129 (GaZn2) 3.37 0.00 0.06", "Ga 23 (4 O) 3.53 0.36 0.24", "O 75 (GaZn2) 3.56 0.14 0.20", "O 96 (GaZn2) 3.56 -0.57 0.04", "O 149 (GaZn3) 3.58 0.78 0.18", "Ga 18 (4 O) 3.65 -0.06 0.13", "Ga 3 (4 O) 3.69 -0.12 0.12", "O 131 (Ga2Zn) 3.74 0.24 0.02", "Zn 63 (4 O) 3.78 0.01 0.27", "Zn 43 (4 O) 3.83 -0.42 -0.06", "Zn 71 (4 O) 3.91 -0.32 -0.09"]}, "initial-state_shifts_in_r²SCAN_of_the_cell's_89_O": {"mean_change_from_the_perfect_film_of_the_12_within_4_Å_eV": 0.13, "greatest_eV": {"here": 1.31, "at_the_same_sites_in_the_perfect_film": 1.25}, "number_over_+0.8_eV": {"here": 3, "at_the_same_sites_in_the_perfect_film": 1}}, "rough_addition_to_the_shifts_beside_the_defect_if_it_were_alone,_with_no_background_or_free_carriers,_as_a_point_charge_in_the_film's_calculated_static_permittivity_eV": 0.24, "mean_seconds_for_one_hole_on_16_vCPUs,_with_the_last_two_starting_from_r²SCAN's_orbitals": {"the start in PBEsol": 254, "r²SCAN": 338, "LAK": 370, "HSE06": 2580}, "run_times": ["r²SCAN ground state, with core levels and field gradients, in VASP, 2 runs (162 atoms): 393 to 818 s each on 16 vCPUs (AMD EPYC, Intel Xeon).", "single points with a core hole in r²SCAN, then LAK, then HSE06, in VASP, 2 runs (162 atoms): 2,977 to 4,112 s each on 16 vCPUs (Intel Xeon).", "LAK ground state, with core levels and field gradients, in VASP (162 atoms): 592 s on 16 vCPUs (Intel Xeon).", "HSE06 ground state, with core levels and field gradients, in VASP (162 atoms): 3,278 s on 16 vCPUs (AMD EPYC)."]}